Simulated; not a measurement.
{"formula": "MoCrP2", "space_group": "P6_3/mmc", "property": "electric field gradients and quadrupole couplings", "method": {"name": "r²SCAN", "program": "dft", "known_error": "In our tests on 74 crystals, none a known magnet or with a U, 83 quadrupole couplings lay typically 10% from the measured ones, but small ones can be far off, and in four salts with nearly degenerate d orbitals Fe's Mössbauer splittings were mostly 1.6 to 3 times too large."}, "notes": ["The gradients are for atoms at rest. Vzz is the tensor's principal value of largest size. A coupling is the size of eQVzz/h, for the isotope's tabulated quadrupole moment Q (Stone, IAEA, INDC(NDS)-0833, 2021).", "The gradients are those of the magnetic state, whose order, uneven filling of the orbitals or slight distortion can give a site a gradient or an asymmetry that the structure's symmetry forbids. Where it makes a site's atoms differ, the largest is given. An NQR line leaves out the hyperfine field of that order, which would split it.", "The remaining notes are on the crystal's structure and ground state.", "r²SCAN puts the magnetic metals Cr, Fe and Co too low in energy beside many of their compounds, so one that has been made can seem unstable, most of all where that element is among its competing phases.", "A non-collinear magnetic order, of which none was calculated, may be lower.", "r²SCAN can give a metal moments that are too large, or that the real one lacks, and can choose the wrong order."], "caution": "Some of these results are doubtful; see the notes after them.", "structure": {"cell": {"a": 3.306, "c": 12.125}, "sites": [["Mo", "2b", 0, 0, 0.25], ["Cr", "2a", 0, 0, 0], ["P", "4f", "1/3", "2/3", 0.1224]], "relaxed_in": "r²SCAN", "starting_structure": "a calculated one, made by putting other elements into a structure from the Materials Project or the Crystallography Open Database and relaxing it with the learned potential PET-OMat"}, "values": {"sites": {"Mo": {"Vzz_1e21_V_per_m2": -3.71, "asymmetry": 0.09, "isotope": "95Mo", "quadrupole_coupling_size_MHz": 1.97, "highest_NQR_line_MHz": 0.591}, "Cr": {"Vzz_1e21_V_per_m2": -3.06, "asymmetry": 0.35, "Vzz_axis": "along c", "isotope": "53Cr", "quadrupole_coupling_size_MHz": 11.1, "highest_NQR_line_MHz": 5.67}, "P": {"Vzz_1e21_V_per_m2": -0.72, "asymmetry": 0.67}}}, "ground_state": {"method": "r²SCAN", "program": "dft", "energy_above_hull_meV_per_atom": 14, "magnetic_order": "antiferromagnetic"}, "notes_on_the_results": {"notes": ["By Löwdin's projections, Cr's d orbitals hold 5.14 electrons, and dxy + dx²−y² − (dxz + dyz)/2 − dz² is −0.08, with z along the axis of Vzz. These counts move charge from anions to cations, so they compare only between sites with like neighbours, and to about 0.03 electron. A positive imbalance makes Vzz more positive, but uneven p orbitals, which aren't counted, often outweigh it.", "At Mo and P, a coarser mesh of k-points may change the gradient by up to a quarter, or by 0.04 × 10²¹ V/m² where it is small.", "The remaining notes are on the crystal's structure and ground state.", "In its magnetic order, a distortion strains the crystal by up to 0.4% and shifts atoms by up to 0.06 Å, which is averaged out in the structure that is given."]}, "run_times": {"this_property": ["r²SCAN single point with electric field gradients, 2 runs (32 atoms, spin-polarised): 37 s (120 k-points) and 52 s (216 k-points) on 16 vCPUs (AMD EPYC).", "r²SCAN single point (32 atoms, 210 k-points, spin-polarised): 67 s on 16 vCPUs (AMD EPYC).", "Together these used 42 vCPU-minutes."]}}